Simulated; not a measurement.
{"formula": "Ba3Si2As4", "space_group": "C2/c", "property": "infrared spectrum", "method": {"name": "r²SCAN+rVV10, from the harmonic vibrations at Γ and the Born charges, with the response to a field in r²SCAN", "program": "dft", "known_error": "In our tests of r²SCAN on 200 measured infrared and Raman lines of 41 crystals, half of the frequencies were within 1.6% and nine in ten within 7%, soft ones worst, but no intensity was compared with a measurement."}, "notes": ["By symmetry, the optical modes are 12Ag + 15Bg, seen in Raman spectra alone; and 11Au + 13Bu, seen in infrared spectra alone.", "Only a few kinds of bond are examined in naming a mode's motion, so it may also stretch others.", "The lines are at their harmonic, transverse frequencies. Stability away from Γ wasn't calculated. Intensities are areas, averaged over directions and for a mole of the formula as it's written. A relative one has the largest as 100, and is null where symmetry forbids the line. Brackets give the direction of the field that is absorbed. Only the main shares of the kinetic energy are given."], "caution": "The crystal's structure or ground state is in some doubt; see the notes after the results.", "structure": {"cell": {"a": 9.566, "b": 17.481, "c": 7.718, "beta": 122.58}, "sites": [["Ba", "4e", 0, 0.0565, 0.25], ["Ba", "4e", 0, 0.5659, 0.25], ["Ba", "4e", 0, 0.8097, 0.25], ["Si", "8f", 0.148, 0.3186, 0.3435], ["As", "8f", 0.2394, 0.4276, 0.2545], ["As", "8f", 0.2455, 0.198, 0.2945]], "relaxed_in": "r²SCAN+rVV10", "starting_structure": "a measured one from the Crystallography Open Database"}, "values": {"infrared_active_lines": 24, "strongest_line_cm-1": 341, "its_intensity_km_per_mol": 893, "total_intensity_km_per_mol": 2795, "highest_polar_longitudinal_frequency_cm-1": 447, "lines": [{"frequency_cm-1": 40, "symmetry": "Bg", "relative_intensity": null, "raman_active": true, "kinetic_energy": "Ba 66%, As 32%"}, {"frequency_cm-1": 40, "symmetry": "Bu (⊥ b)", "relative_intensity": 6, "raman_active": false, "kinetic_energy": "Ba 89%"}, {"frequency_cm-1": 50, "symmetry": "Bg", "relative_intensity": null, "raman_active": true, "kinetic_energy": "Ba 80%, As 18%"}, {"frequency_cm-1": 51, "symmetry": "Ag", "relative_intensity": null, "raman_active": true, "kinetic_energy": "Ba 72%, As 27%"}, {"frequency_cm-1": 67, "symmetry": "Bu (⊥ b)", "relative_intensity": 11, "raman_active": false, "kinetic_energy": "Ba 57%, As 36%"}, {"frequency_cm-1": 71, "symmetry": "Bg", "relative_intensity": null, "raman_active": true, "kinetic_energy": "Ba 73%, As 26%"}, {"frequency_cm-1": 71, "symmetry": "Au (∥ b)", "relative_intensity": 6, "raman_active": false, "kinetic_energy": "Ba 58%, As 36%"}, {"frequency_cm-1": 72, "symmetry": "Bu (⊥ b)", "relative_intensity": 0, "raman_active": false, "kinetic_energy": "Ba 80%, As 18%"}, {"frequency_cm-1": 75, "symmetry": "Ag", "relative_intensity": null, "raman_active": true, "kinetic_energy": "Ba 89%"}, {"frequency_cm-1": 76, "symmetry": "Bg", "relative_intensity": null, "raman_active": true, "kinetic_energy": "Ba 85%"}, {"frequency_cm-1": 76, "symmetry": "Au (∥ b)", "relative_intensity": 3, "raman_active": false, "kinetic_energy": "Ba 69%, As 28%"}, {"frequency_cm-1": 80, "symmetry": "Bu (⊥ b)", "relative_intensity": 7, "raman_active": false, "kinetic_energy": "Ba 55%, As 36%"}, {"frequency_cm-1": 82, "symmetry": "Bg", "relative_intensity": null, "raman_active": true, "kinetic_energy": "Ba 79%, As 19%"}, {"frequency_cm-1": 94, "symmetry": "Ag", "relative_intensity": null, "raman_active": true, "kinetic_energy": "Ba 76%, As 21%"}, {"frequency_cm-1": 96, "symmetry": "Bu (⊥ b)", "relative_intensity": 2, "raman_active": false, "kinetic_energy": "Ba 77%, As 18%"}, {"frequency_cm-1": 96, "symmetry": "Bg", "relative_intensity": null, "raman_active": true, "kinetic_energy": "Ba 67%, As 27%"}, {"frequency_cm-1": 105, "symmetry": "Au (∥ b)", "relative_intensity": 10, "raman_active": false, "kinetic_energy": "Ba 68%, As 27%"}, {"frequency_cm-1": 106, "symmetry": "Bg", "relative_intensity": null, "raman_active": true, "kinetic_energy": "Ba 57%, As 36%"}, {"frequency_cm-1": 107, "symmetry": "Bu (⊥ b)", "relative_intensity": 14, "raman_active": false, "kinetic_energy": "As 47%, Ba 43%"}, {"frequency_cm-1": 108, "symmetry": "Ag", "relative_intensity": null, "raman_active": true, "kinetic_energy": "As 71%, Ba 19%"}, {"frequency_cm-1": 110, "symmetry": "Au (∥ b)", "relative_intensity": 6, "raman_active": false, "kinetic_energy": "As 72%, Ba 18%"}, {"frequency_cm-1": 123, "symmetry": "Bg", "relative_intensity": null, "raman_active": true, "kinetic_energy": "As 85%"}, {"frequency_cm-1": 124, "symmetry": "Bu (⊥ b)", "relative_intensity": 17, "raman_active": false, "kinetic_energy": "Ba 49%, As 46%"}, {"frequency_cm-1": 130, "symmetry": "Ag", "relative_intensity": null, "raman_active": true, "kinetic_energy": "As 77%, Ba 16%"}, {"frequency_cm-1": 131, "symmetry": "Bu (⊥ b)", "relative_intensity": 4, "raman_active": false, "kinetic_energy": "As 90%"}, {"frequency_cm-1": 132, "symmetry": "Au (∥ b)", "relative_intensity": 3, "raman_active": false, "kinetic_energy": "As 90%"}, {"frequency_cm-1": 133, "symmetry": "Ag", "relative_intensity": null, "raman_active": true, "kinetic_energy": "As 89%"}, {"frequency_cm-1": 135, "symmetry": "Au (∥ b)", "relative_intensity": 2, "raman_active": false, "kinetic_energy": "As 90%"}, {"frequency_cm-1": 136, "symmetry": "Bg", "relative_intensity": null, "raman_active": true, "kinetic_energy": "As 56%, Ba 38%"}, {"frequency_cm-1": 141, "symmetry": "Au (∥ b)", "relative_intensity": 9, "raman_active": false, "kinetic_energy": "As 86%"}, {"frequency_cm-1": 143, "symmetry": "Bu (⊥ b)", "relative_intensity": 19, "raman_active": false, "kinetic_energy": "As 72%, Ba 28%"}, {"frequency_cm-1": 145, "symmetry": "Ag", "relative_intensity": null, "raman_active": true, "kinetic_energy": "As 84%"}, {"frequency_cm-1": 148, "symmetry": "Bg", "relative_intensity": null, "raman_active": true, "kinetic_energy": "As 74%, Ba 21%"}, {"frequency_cm-1": 155, "symmetry": "Bg", "relative_intensity": null, "raman_active": true, "kinetic_energy": "As 77%, Ba 19%"}, {"frequency_cm-1": 158, "symmetry": "Ag", "relative_intensity": null, "raman_active": true, "kinetic_energy": "As 91%"}, {"frequency_cm-1": 171, "symmetry": "Bu (⊥ b)", "relative_intensity": 12, "raman_active": false, "kinetic_energy": "As 83%"}, {"frequency_cm-1": 172, "symmetry": "Bg", "relative_intensity": null, "raman_active": true, "kinetic_energy": "As 78%, Si 20%"}, {"frequency_cm-1": 186, "symmetry": "Au (∥ b)", "relative_intensity": 0, "raman_active": false, "kinetic_energy": "As 98%"}, {"frequency_cm-1": 195, "symmetry": "Ag", "relative_intensity": null, "raman_active": true, "kinetic_energy": "As 98%"}, {"frequency_cm-1": 235, "symmetry": "Bu (⊥ b)", "relative_intensity": 30, "raman_active": false, "kinetic_energy": "Si 67%, As 32%", "motion": "stretches Si–As"}, {"frequency_cm-1": 247, "symmetry": "Bg", "relative_intensity": null, "raman_active": true, "kinetic_energy": "Si 70%, As 29%"}, {"frequency_cm-1": 292, "symmetry": "Bg", "relative_intensity": null, "raman_active": true, "kinetic_energy": "Si 84%, As 16%", "motion": "stretches Si–As"}, {"frequency_cm-1": 293, "symmetry": "Ag", "relative_intensity": null, "raman_active": true, "kinetic_energy": "Si 85%", "motion": "stretches Si–As"}, {"frequency_cm-1": 340, "symmetry": "Bu (⊥ b)", "relative_intensity": 48, "raman_active": false, "kinetic_energy": "Si 81%, As 19%", "motion": "stretches Si–As"}, {"frequency_cm-1": 341, "symmetry": "Au (∥ b)", "relative_intensity": 100, "raman_active": false, "kinetic_energy": "Si 82%, As 18%", "motion": "stretches Si–As"}, {"frequency_cm-1": 350, "symmetry": "Bu (⊥ b)", "relative_intensity": 3, "raman_active": false, "kinetic_energy": "Si 84%, As 15%", "motion": "stretches Si–As"}, {"frequency_cm-1": 357, "symmetry": "Au (∥ b)", "relative_intensity": 0, "raman_active": false, "kinetic_energy": "Si 86%", "motion": "stretches Si–As"}, {"frequency_cm-1": 371, "symmetry": "Bg", "relative_intensity": null, "raman_active": true, "kinetic_energy": "Si 88%", "motion": "stretches Si–As"}, {"frequency_cm-1": 373, "symmetry": "Ag", "relative_intensity": null, "raman_active": true, "kinetic_energy": "Si 85%", "motion": "stretches Si–As"}, {"frequency_cm-1": 447, "symmetry": "Ag", "relative_intensity": null, "raman_active": true, "kinetic_energy": "Si 98%", "motion": "stretches Si–Si"}, {"frequency_cm-1": 447, "symmetry": "Au (∥ b)", "relative_intensity": 0, "raman_active": false, "kinetic_energy": "Si 98%", "motion": "stretches Si–Si"}]}, "ground_state": {"method": "r²SCAN+rVV10", "program": "dft", "energy_above_hull_meV_per_atom": 0, "magnetic_order": "none"}, "notes_on_the_results": {"notes": ["The Born charges, as means over directions and each element's atoms, are 2.71 for Ba, 1.79 for Si and −2.93 for As. A line's dipole needn't follow from the mean Born charges, since their principal values run from 1.83 to 3.78 for Ba, from 0.84 to 3.25 for Si and from −4.26 to −2.12 for As.", "The remaining notes are on the crystal's structure and ground state.", "At its size, the gap in r²SCAN+rVV10 is typically 20 to 40% too narrow, by our tests, and can be under half the real one."]}, "run_times": {"this_property": ["r²SCAN+rVV10 finite-difference Γ-point phonons with their ground state (18 atoms, 48 k-points): 4.7 min on 16 vCPUs (AMD EPYC).", "r²SCAN DFPT permittivity and Born charges with their ground state (18 atoms, 48 k-points, further k-points of its own for the field's response): 7 s on one H100 GPU.", "Together these used 75 vCPU-minutes and 7 s of an H100."]}}